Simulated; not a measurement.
{"formula": "La2MgZn3In4", "space_group": "P-4m2", "property": "plasma frequency and Fermi velocity", "method": {"name": "r²SCAN", "program": "The DFT code and BoltzTraP2 26.3.1", "known_error": "In our tests on 28 metals, its plasma frequencies missed the measured ones by 13% in the median and were mostly too high, most of all in the magnets Fe and FeSn, at 1.7 and 2.6 times the measured."}, "notes": ["BoltzTraP2 interpolated the bands from 234 irreducible k-points. The sums over the Fermi surface are at 300 K, without spin–orbit coupling. The plasma frequency is Drude's, unscreened. All electrons are taken to have one mean free path λ, which isn't calculated. Correlations that make electrons heavier are left out."], "structure": {"cell": {"a": 4.491, "c": 11.717}, "sites": [["La", "2g", 0, 0.5, 0.2567], ["Mg", "1a", 0, 0, 0], ["Zn", "1b", 0.5, 0.5, 0], ["Zn", "2g", 0, 0.5, 0.6377], ["In", "1c", 0.5, 0.5, 0.5], ["In", "1d", 0, 0, 0.5], ["In", "2g", 0, 0.5, 0.8582]], "relaxed_in": "r²SCAN", "starting_structure": "a calculated one from the Alexandria database"}, "values": {"plasma_frequency_eV": 3.94, "rms_fermi_velocity_1e5_m_per_s": 6.73, "resistivity_times_mean_free_path_1e-16_ohm_m2": 23.0, "lowest_plasma_frequency_eV": 3.03, "highest_plasma_frequency_eV": 4.33, "resistivity_times_mean_free_path_along_best_axis_1e-16_ohm_m2": 20.0, "resistivity_times_mean_free_path_along_worst_axis_1e-16_ohm_m2": 32.7}, "ground_state": {"method": "r²SCAN", "program": "dft", "energy_above_hull_meV_per_atom": 23, "magnetic_order": "none"}, "notes_on_the_results": {"notes": ["The plasma frequency is 4.33 eV in the ab plane and 3.03 along c, with a root mean square of 3.94. On their own k-mesh, these sums have 0.31 states per eV and atom at the Fermi level.", "The resistivity times λ is 20.0 × 10⁻¹⁶ Ω m² in the ab plane and 32.7 along c, with a harmonic mean of 23.0."]}, "run_times": {"this_property": ["r²SCAN single point with band energies (10 atoms, 196 k-points, bands at 45 k-points): 27 s on 4 vCPUs (AMD EPYC).", "r²SCAN single point with band energies, 4 runs (10 atoms, 196 k-points): from 12 s (bands at 98 k-points) to 43 s (bands at 320 k-points) on 16 vCPUs, summing to 1.8 min.", "BoltzTraP2, band interpolation and Boltzmann transport, 3 runs (10 atoms, 5 bands): from 5 s (45 irreducible k-points) to 6 s (234 irreducible k-points) on 4 vCPUs (AMD EPYC), summing to 17 s.", "Together these used 32 vCPU-minutes."]}}